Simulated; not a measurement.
{"formula": "YScIr4", "space_group": "F-43m", "property": "plasma frequency and Fermi velocity", "method": {"name": "r²SCAN", "program": "The DFT code and BoltzTraP2 26.3.1", "known_error": "In our tests on 28 metals, its plasma frequencies missed the measured ones by 13% in the median and were mostly too high, most of all in the magnets Fe and FeSn, at 1.7 and 2.6 times the measured."}, "notes": ["BoltzTraP2 interpolated the bands from 172 irreducible k-points. The sums over the Fermi surface are at 300 K, without spin–orbit coupling. The plasma frequency is Drude's, unscreened. All electrons are taken to have one mean free path λ, which isn't calculated. Correlations that make electrons heavier are left out."], "values": {"plasma_frequency_eV": 2.63, "rms_fermi_velocity_1e5_m_per_s": 2.75, "resistivity_times_mean_free_path_1e-16_ohm_m2": 22.1}, "structure": {"cell": {"a": 7.452}, "sites": [["Y", "4a", 0, 0, 0], ["Sc", "4c", 0.25, 0.25, 0.25], ["Ir", "16e", 0.6247, 0.6247, 0.6247]], "relaxed_in": "r²SCAN", "starting_structure": "a calculated one from the Alexandria database"}, "ground_state": {"method": "r²SCAN", "program": "dft", "energy_above_hull_meV_per_atom": 27, "magnetic_order": "none"}, "notes_on_the_results": {"notes": ["On their own k-mesh, these sums have 0.61 states per eV and atom at the Fermi level.", "The remaining notes are on the crystal's structure and ground state.", "Spin–orbit coupling takes the ground state's density of states at the Fermi level from 0.59 to 0.73 per eV per atom."]}, "run_times": {"this_property": ["r²SCAN single point with band energies, 5 runs (6 atoms, 432 k-points): from 9 s (bands at 35 k-points) to 37 s (bands at 320 k-points) on 4 vCPUs, summing to 1.8 min.", "BoltzTraP2, band interpolation and Boltzmann transport, 3 runs (6 atoms, 6 bands): from 5 s (35 irreducible k-points) to 7 s (172 irreducible k-points) on 4 vCPUs (Intel Xeon), summing to 19 s.", "Together these used 8.4 vCPU-minutes."]}}